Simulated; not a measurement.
{"formula": "EuCO2Cl", "space_group": "C2/m", "property": "magnetic ground state among collinear orders", "method": {"name": "r²SCAN", "program": "dft", "known_error": "On compounds whose moments are Eu's in our tests, it told rightly whether a magnet has a net moment or is an antiferromagnet in 40 of 65, gave a net moment to 25 of the 51 antiferromagnets, and gave moments to all 6 that have no magnetic order. Its competing phases and elements may have used any of our builds. Put on one zero, their energies agreed within 0.13 meV per atom in nine of ten, but about one magnetic run in fifty ended in another state."}, "notes": ["The moments are spins alone, and a site's is that within a sphere whose radius is about 0.4 of its atom's shortest bond.", "r²SCAN can make the volume of a compound of divalent Eu 5% too small.", "r²SCAN puts europium's filled 4f states too high, so the real gap may be much wider than r²SCAN's."], "caution": "Some of these results are doubtful; see the notes after them.", "values": {"magnetic_order": "ferromagnetic", "kind_of_order_is_decided_in_this_method": false, "net_moment_μB_per_formula_unit": 7.0, "magnetisation_T": 1.05, "site_moments_μB": {"Eu": 6.66, "C": 0.03}, "list_of_orders": [{"order": "parallel spins", "energy_meV_per_magnetic_atom": 0}, {"order": "spins opposed in none of the Eu–Eu pairs at 4.16 Å, all at 4.93 Å, none at 5.82 Å and none at 5.95 Å", "energy_meV_per_magnetic_atom": 0.7}, {"order": "spins opposed in all of the Eu–Eu pairs at 4.16 Å, all at 4.93 Å, none at 5.82 Å and none at 5.95 Å", "energy_meV_per_magnetic_atom": 3.2}, {"order": "spins opposed in all of the Eu–Eu pairs at 4.16 Å, none at 4.93 Å, none at 5.82 Å and none at 5.95 Å", "energy_meV_per_magnetic_atom": 3.3}]}, "structure": {"cell": {"a": 5.947, "b": 5.815, "c": 9.023, "beta": 95.07}, "sites": [["Eu", "4i", 0.1981, 0, 0.2716], ["C", "4g", 0, 0.3706, 0], ["O", "8j", 0.0555, 0.2688, 0.8841], ["Cl", "4i", 0.2643, 0, 0.6073]], "relaxed_in": "r²SCAN", "starting_structure": "a calculated one, made by putting other elements into a structure from the Materials Project or the Crystallography Open Database and relaxing it with the learned potential PET-OMat"}, "ground_state": {"method": "r²SCAN", "program": "dft", "energy_above_hull_meV_per_atom": 48}, "notes_on_the_results": {"notes": ["By their coarse meshes of k-points, the list's energies can be several meV off.", "Going by its formulas, the lowest mixture of competing phases holds more trivalent Eu than the crystal does. r²SCAN binds that ion too weakly, and so puts the crystal too low against that mixture.", "The magnetic order is undecided, since the lowest states are too close to rank with confidence. One of them has opposed spins and no net moment, and the values are for another.", "This is the lowest state found from 13 collinear starts. The list's distances and energies, per Eu, are from rougher runs with fewer k-points, on the structure relaxed from parallel spins. With the full k-points, and relaxed only where that promised a gain, the best other state lies 0.7 meV per Eu higher. The list leaves out further states, from +3.8 up."]}}